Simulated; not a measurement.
{"formula": "Li(H2SeO3)(HSeO3)", "space_group": "Pc", "property": "phonon spectrum", "method": {"name": "harmonic phonons by finite displacements in r²SCAN", "program": "The DFT code for the forces and phonopy 4.13 for the interpolation, with our own scripts for the force constants and sums", "known_error": "In our tests of r²SCAN on insulators without moments, the highest optical frequency at Γ, without any longitudinal shift, was typically 1.3% from the measured one (91 crystals) and the entropy at 298 K 1.2% (62), with nine in ten within about 6 and 4%, but one soft polar mode was 30% too low."}, "notes": ["The force constants are from frozen waves at 8 distinct wavevectors, on a superlattice that is at least 10 Å across.", "The LO–TO splitting is from Born charges and ε∞ found by perturbation theory with r²SCAN.", "The optical frequencies at Γ are without the shift of the longitudinal modes.", "The sums over the modes are given whether or not the crystal survives to each temperature, and leave out anharmonicity and thermal expansion.", "An instability between the calculated wavevectors could be missed, as could a weak one to a uniform strain.", "The Debye temperature is that of a Debye spectrum with the same mean frequency, and can lie far from the usual one, which rests on the sound waves.", "The dispersion's lines are in the reciprocal axes of the conventional cell, and run from Γ up to the wave that doubles the primitive cell. A point with * is interpolated, which is least sure for the lowest branches, and can make a real mode imaginary. At ζ = 0 the longitudinal modes have their shift for that direction.", "Wavevectors q are in the reciprocal axes of the conventional cell.", "The remaining notes are on the crystal's structure and ground state.", "The gap in r²SCAN is typically 20 to 30% too narrow, by our tests."], "values": {"has_imaginary_modes": false, "highest_frequency_cm-1": 3276, "optical_frequencies_at_gamma_cm-1": [60, 84, 85, 94, 106, 109, 110, 113, 124, 129, 133, 156, 159, 167, 177, 182, 205, 228, 231, 239, 240, 263, 263, 296, 306, 316, 323, 342, 345, 346, 352, 359, 366, 369, 390, 434, 438, 452, 455, 597, 597, 647, 660, 668, 676, 676, 696, 750, 759, 805, 820, 859, 860, 944, 944, 982, 990, 1148, 1153, 1279, 1281, 1329, 1334, 2466, 2482, 2561, 2582, 3224, 3224], "highest_longitudinal_frequency_at_gamma_cm-1": 3276, "frequencies_at_zone_boundary_cm-1": {"q = (0, 1/2, 0)": [40, 48, 57, 59, 64, 77, 88, 97, 106, 108, 114, 118, 129, 140, 156, 160, 171, 173, 191, 195, 231, 234, 245, 246, 273, 274, 302, 313, 319, 323, 340, 349, 350, 355, 362, 369, 373, 388, 436, 442, 452, 468, 597, 601, 657, 658, 669, 673, 681, 698, 763, 782, 806, 821, 859, 869, 944, 944, 983, 989, 1148, 1155, 1279, 1284, 1331, 1333, 2471, 2477, 2598, 2602, 3227, 3228], "q = (0, 0, 1/2)": [57, 57, 77, 77, 80, 80, 87, 87, 105, 105, 116, 116, 132, 132, 151, 151, 158, 158, 182, 182, 243, 243, 260, 260, 273, 273, 315, 315, 332, 332, 341, 341, 349, 349, 358, 358, 386, 386, 430, 430, 478, 478, 597, 597, 651, 651, 670, 670, 683, 683, 766, 766, 826, 826, 860, 860, 947, 947, 986, 986, 1149, 1149, 1280, 1280, 1331, 1331, 2474, 2474, 2644, 2644, 3243, 3243], "q = (1/2, 1/2, 0)": [58, 59, 78, 80, 90, 92, 95, 106, 111, 112, 124, 129, 135, 136, 146, 148, 174, 181, 189, 198, 231, 231, 258, 261, 269, 271, 290, 296, 325, 326, 329, 339, 347, 347, 373, 376, 378, 378, 434, 438, 443, 470, 606, 616, 652, 654, 673, 674, 678, 697, 754, 767, 821, 828, 864, 867, 940, 951, 1001, 1006, 1144, 1153, 1277, 1282, 1331, 1333, 2474, 2475, 2626, 2630, 3222, 3222], "q = (0, 1/2, 1/2)": [61, 61, 67, 67, 72, 72, 82, 82, 114, 114, 119, 119, 135, 135, 152, 152, 160, 160, 177, 177, 245, 245, 258, 258, 277, 277, 317, 317, 330, 330, 340, 340, 347, 347, 358, 358, 386, 386, 429, 429, 478, 478, 597, 597, 652, 652, 670, 670, 684, 684, 764, 764, 827, 827, 860, 860, 945, 945, 986, 986, 1149, 1149, 1279, 1279, 1331, 1331, 2474, 2474, 2638, 2638, 3239, 3239], "q = (1/2, 1/2, 1/2)": [65, 65, 76, 76, 80, 80, 101, 101, 110, 110, 121, 121, 138, 138, 143, 143, 191, 191, 206, 206, 214, 214, 257, 257, 261, 261, 288, 288, 323, 323, 338, 338, 358, 358, 364, 364, 400, 400, 431, 431, 449, 449, 609, 609, 658, 658, 679, 679, 691, 691, 759, 759, 814, 814, 870, 870, 946, 946, 1003, 1003, 1154, 1154, 1280, 1280, 1332, 1332, 2472, 2472, 2571, 2571, 3231, 3231], "q = (1/2, 0, 1/2)": [66, 66, 73, 73, 82, 82, 97, 97, 108, 108, 124, 124, 139, 139, 150, 150, 187, 187, 208, 208, 213, 213, 250, 250, 259, 259, 290, 290, 319, 319, 338, 338, 358, 358, 364, 364, 398, 398, 431, 431, 449, 449, 611, 611, 655, 655, 675, 675, 696, 696, 758, 758, 816, 816, 871, 871, 945, 945, 1005, 1005, 1154, 1154, 1280, 1280, 1332, 1332, 2472, 2472, 2569, 2569, 3232, 3232], "q = (1/2, 0, 0)": [70, 75, 76, 85, 87, 89, 93, 102, 106, 108, 121, 128, 130, 134, 144, 158, 178, 178, 187, 204, 222, 242, 256, 260, 262, 268, 294, 296, 325, 326, 329, 339, 344, 347, 370, 372, 381, 381, 437, 437, 442, 473, 603, 617, 646, 659, 667, 675, 686, 698, 758, 760, 821, 832, 863, 867, 941, 950, 996, 1012, 1144, 1152, 1279, 1280, 1330, 1333, 2469, 2481, 2595, 2668, 3219, 3226]}, "dispersion_cm-1": {"(ζ, 0, 0)": {"ζ = 0": [0, 0, 0, 60, 83, 85, 94, 106, 109, 112, 113, 126, 132, 133, 156, 159, 168, 180, 183, 205, 228, 235, 239, 250, 263, 268, 297, 306, 316, 325, 342, 346, 351, 358, 359, 369, 382, 390, 434, 442, 452, 486, 597, 608, 647, 660, 669, 676, 694, 696, 750, 761, 820, 830, 859, 870, 944, 951, 982, 1007, 1150, 1153, 1279, 1281, 1333, 1334, 2467, 2482, 2561, 2686, 3224, 3224], "ζ = 1/4*": [43, 48, 65, 75, 83, 84, 98, 102, 106, 107, 117, 130, 132, 139, 143, 161, 174, 177, 193, 195, 219, 235, 256, 258, 268, 272, 289, 299, 323, 324, 337, 340, 351, 355, 364, 367, 382, 383, 431, 437, 451, 481, 600, 613, 646, 661, 668, 675, 689, 696, 754, 761, 821, 831, 861, 868, 942, 951, 989, 1009, 1147, 1153, 1279, 1281, 1332, 1333, 2468, 2479, 2580, 2677, 3221, 3225], "ζ = 1/2": [70, 75, 76, 85, 87, 89, 93, 102, 106, 108, 121, 128, 130, 134, 144, 158, 178, 178, 187, 204, 222, 242, 256, 260, 262, 268, 294, 296, 325, 326, 329, 339, 344, 347, 370, 372, 381, 381, 437, 437, 442, 473, 603, 617, 646, 659, 667, 675, 686, 698, 758, 760, 821, 832, 863, 867, 941, 950, 996, 1012, 1144, 1152, 1279, 1280, 1330, 1333, 2469, 2481, 2595, 2668, 3219, 3226]}, "(0, ζ, 0)": {"ζ = 0": [0, 0, 0, 60, 84, 85, 94, 106, 109, 110, 113, 124, 129, 133, 156, 159, 167, 177, 182, 208, 231, 233, 240, 245, 263, 289, 296, 314, 316, 323, 344, 345, 352, 355, 365, 366, 369, 392, 438, 445, 455, 463, 597, 602, 647, 665, 668, 676, 677, 703, 759, 785, 805, 820, 860, 868, 944, 945, 982, 990, 1147, 1155, 1279, 1285, 1329, 1334, 2466, 2483, 2582, 2618, 3224, 3232], "ζ = 1/4*": [24, 31, 37, 57, 76, 87, 93, 97, 107, 110, 114, 121, 129, 135, 156, 161, 167, 177, 184, 203, 231, 233, 243, 245, 265, 284, 299, 314, 317, 323, 341, 347, 351, 355, 363, 368, 371, 390, 437, 444, 453, 466, 597, 602, 651, 664, 668, 675, 679, 701, 761, 783, 805, 821, 860, 868, 944, 945, 983, 989, 1148, 1155, 1279, 1285, 1330, 1334, 2468, 2480, 2587, 2613, 3225, 3230], "ζ = 1/2": [40, 48, 57, 59, 64, 77, 88, 97, 106, 108, 114, 118, 129, 140, 156, 160, 171, 173, 191, 195, 231, 234, 245, 246, 273, 274, 302, 313, 319, 323, 340, 349, 350, 355, 362, 369, 373, 388, 436, 442, 452, 468, 597, 601, 657, 658, 669, 673, 681, 698, 763, 782, 806, 821, 859, 869, 944, 944, 983, 989, 1148, 1155, 1279, 1284, 1331, 1333, 2471, 2477, 2598, 2602, 3227, 3228]}, "(0, 0, ζ)": {"ζ = 0": [0, 0, 0, 60, 83, 86, 94, 106, 109, 110, 113, 126, 130, 133, 156, 159, 167, 177, 182, 205, 228, 238, 239, 260, 263, 272, 303, 306, 316, 325, 342, 345, 346, 357, 359, 369, 373, 390, 434, 448, 452, 490, 597, 597, 649, 660, 672, 676, 677, 696, 750, 783, 817, 820, 859, 864, 944, 950, 982, 990, 1148, 1153, 1280, 1281, 1330, 1334, 2468, 2482, 2561, 2685, 3224, 3262], "ζ = 1/4*": [31, 43, 56, 64, 78, 85, 91, 95, 105, 111, 114, 122, 132, 137, 151, 156, 163, 165, 178, 194, 235, 240, 255, 264, 267, 270, 306, 312, 322, 328, 343, 343, 345, 355, 356, 363, 380, 388, 430, 441, 463, 487, 597, 597, 649, 658, 670, 674, 679, 689, 756, 776, 822, 823, 859, 862, 944, 949, 983, 989, 1148, 1152, 1280, 1281, 1330, 1332, 2471, 2476, 2593, 2676, 3230, 3257], "ζ = 1/2": [57, 57, 77, 77, 80, 80, 87, 87, 105, 105, 116, 116, 132, 132, 151, 151, 158, 158, 182, 182, 243, 243, 260, 260, 273, 273, 315, 315, 332, 332, 341, 341, 349, 349, 358, 358, 386, 386, 430, 430, 478, 478, 597, 597, 651, 651, 670, 670, 683, 683, 766, 766, 826, 826, 860, 860, 947, 947, 986, 986, 1149, 1149, 1280, 1280, 1331, 1331, 2474, 2474, 2644, 2644, 3243, 3243]}}, "density_of_states": {"bin_width_cm-1": 200, "percent_of_modes": [27, 26, 6, 13, 10, 4, 6, 0, 0, 0, 0, 0, 4, 2, 0, 0, 3]}, "mean_frequency_cm-1": 666, "mean_frequency_by_element_cm-1": {"Li": 307, "H": 1552, "Se": 242, "O": 425}, "debye_temperature_of_the_mean_frequency_K": 1278, "widest_gap_cm-1": 1132, "branch_groups": [{"branches": 38, "range_cm-1": [0, 402], "kinetic_energy_percent": {"O": 58, "Se": 25, "Li": 15}}, {"branches": 4, "range_cm-1": [429, 496], "kinetic_energy_percent": {"O": 78, "Se": 11}}, {"branches": 2, "range_cm-1": [596, 618], "kinetic_energy_percent": {"O": 74, "Se": 16}}, {"branches": 6, "range_cm-1": [645, 703], "kinetic_energy_percent": {"O": 57, "H": 31, "Se": 12}}, {"branches": 2, "range_cm-1": [749, 791], "kinetic_energy_percent": {"O": 77, "Se": 19}}, {"branches": 2, "range_cm-1": [805, 833], "kinetic_energy_percent": {"O": 85, "Se": 13}}, {"branches": 2, "range_cm-1": [858, 882], "kinetic_energy_percent": {"O": 82, "Se": 15}}, {"branches": 2, "range_cm-1": [940, 953], "kinetic_energy_percent": {"H": 95}}, {"branches": 2, "range_cm-1": [982, 1015], "kinetic_energy_percent": {"H": 94}}, {"branches": 2, "range_cm-1": [1144, 1155], "kinetic_energy_percent": {"H": 93}}, {"branches": 2, "range_cm-1": [1277, 1285], "kinetic_energy_percent": {"H": 96}}, {"branches": 2, "range_cm-1": [1329, 1334], "kinetic_energy_percent": {"H": 94}}, {"branches": 2, "range_cm-1": [2466, 2483], "kinetic_energy_percent": {"H": 92}}, {"branches": 2, "range_cm-1": [2561, 2717], "kinetic_energy_percent": {"H": 93}}, {"branches": 2, "range_cm-1": [3219, 3276], "kinetic_energy_percent": {"H": 94}}], "zero_point_energy_meV_per_atom": 123.9, "vibrational_free_energy_meV_per_atom": {"50 K": 124, "100 K": 122, "200 K": 113, "298 K": 98, "600 K": 24, "1000 K": -123}, "vibrational_entropy_J_per_K_mol_atoms": {"50 K": 1.6, "100 K": 5.1, "200 K": 11.7, "298 K": 17.2, "600 K": 29.6, "1000 K": 40.4}, "isochoric_heat_capacity_J_per_K_mol_atoms": {"50 K": 3.2, "100 K": 7.0, "200 K": 12.1, "298 K": 15.2, "600 K": 19.9, "1000 K": 22.2}, "isochoric_specific_heat_at_298_K_J_per_g_K": 0.693, "mean_on_site_force_constant_N_per_m": {"Li": 42, "H": 188, "Se": 561, "O": 296}, "rms_displacement_along_one_axis_at_298_K_Å": {"Li": 0.145, "H": 0.161, "Se": 0.105, "O": 0.13}, "rms_displacement_along_one_axis_at_0_K_Å": {"Li": 0.094, "H": 0.128, "Se": 0.043, "O": 0.068}, "rms_displacement_by_axis_at_298_K_Å": {"Li": {"a": 0.129, "b": 0.165, "c": 0.137}, "H": {"a": 0.166, "b": 0.168, "c": 0.152}, "Se": {"a": 0.111, "b": 0.104, "c": 0.103}, "O": {"a": 0.133, "b": 0.137, "c": 0.124}}}, "structure": {"cell": {"a": 5.46, "b": 7.935, "c": 7.137, "beta": 122.91}, "sites": [["Li", "2a", 0, 0.2395, 0], ["H", "2a", 0.0072, 0.392, 0.6063], ["H", "2a", 0.4996, 0.2269, 0.5605], ["H", "2a", 0.9039, 0.1485, 0.3317], ["Se", "2a", 0.33, 0.1008, 0.7752], ["Se", "2a", 0.6149, 0.3935, 0.2282], ["O", "2a", 0.0764, 0.0247, 0.5226], ["O", "2a", 0.171, 0.2724, 0.8038], ["O", "2a", 0.4164, 0.2904, 0.3009], ["O", "2a", 0.5792, 0.2045, 0.7204], ["O", "2a", 0.8094, 0.2291, 0.1973], ["O", "2a", 0.9015, 0.4801, 0.4811]], "relaxed_in": "r²SCAN", "starting_structure": "a measured one, of the deuterated compound, from the Crystallography Open Database"}, "ground_state": {"method": "r²SCAN", "program": "dft", "energy_above_hull_meV_per_atom": 0, "magnetic_order": "none"}, "notes_on_the_results": {"notes": ["The zone's boundary is listed only where a wave doubles the cell. The softest mode there has 59% of its kinetic energy on Se and 37% on O, and moves the atoms mostly along a."]}, "run_times": {"this_property": ["r²SCAN single point, 73 runs (24 atoms, 48 k-points): 18 to 42 s each on 4 vCPUs (Intel Xeon), summing to 38 min.", "r²SCAN single point, 252 runs (48 atoms, 24 k-points): 9 to 40 s each on 16 vCPUs, summing to 93 min.", "r²SCAN DFPT permittivity and Born charges with their ground state (24 atoms, 40 k-points, further k-points of its own for the field's response): 16 s on 16 vCPUs (AMD EPYC).", "phonopy, phonon spectrum and thermal properties from given force constants (24 atoms): 20 s on 4 vCPUs (Intel Xeon).", "phonopy, phonon density of states from given force constants (24 atoms): 6 s on 4 vCPUs (Intel Xeon).", "phonopy, phonon dispersion from given force constants (24 atoms): 2 s on 4 vCPUs (Intel Xeon).", "Together these used 28 vCPU-hours."]}}